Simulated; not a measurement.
{"material": "amorphous Sr₀.₈Al₀.₂O₁.₁ on Si₃Ge", "family": "amorphous insulators on silicon, germanium and other cubic channels", "design": {"channel": "Si3Ge", "host": "Sr", "guest": "Al", "share": 0.2, "nitrogen": 0}, "what": "one periodic stack of amorphous Sr₀.₈Al₀.₂O₁.₁ and Si₃Ge(001), with two interfaces", "formula": "Al12Sr48Ge24O82Si64", "method": "A stack is periodic, with two abrupt interfaces on Si₃Ge(001), and has no native oxide, interlayer, hydrogen or fixed charge. The insulator has just enough extra anions to take the electrons of the faces' cut bonds. The channel is an unstrained, ordered cell of eight atoms, and not a random alloy. The insulator was melted and quenched between the faces by the learned potential PET-MAD, with every mass set to 25 u, under restraints that keep the channel whole, its back bonds free of anions, the anions apart and the film unpolarised. Then r²SCAN relaxed it for up to about eight steps at one k-point, with the channel's inner planes held, and lined up the two sides by the potentials at their atoms. The insulator's edges are medians over 6 cells of the glass alone, which PET-MAD quenched and r²SCAN relaxed. They are from PBE0 with 1/ε∞ of exact exchange, in one snapshot of PET-MAD's zero-point and 300 K vibrations. The channel's edges are HSE06's at r²SCAN's lattice, with the valence edge raised as spin–orbit coupling raises r²SCAN's. The code is our DFT code, but for the channel's lattice and spin–orbit shift and the glass's ε∞, which are VASP's.", "check_against_measurements": {"summary": "This method failed its check, against internal photoemission from one group on 12 channels and photoemission from seven groups on silicon. Between channels, a change in the insulator's conduction edge over the channel's valence edge was 0.68 eV off (root mean square), where 0.5 was allowed and predicting no change gives 0.70. A change of insulator was 0.69 eV off for electrons, against 0.64, and 0.87 for holes, against 0.92. Without silica, both were about twice as far off as predicting no change. Against internal photoemission, the conduction edges of insulators other than silica lay 0.5 eV too low on silicon, on average, and 0.5 eV too high on germanium. Barriers for holes were 0.7 eV too high on average, and Al₂O₃'s and HfO₂'s on silicon 0.9 to 2.3 eV too high. Nine of the alloy channels weren't compared, SiGe among them. The channel's gap, which the barrier for electrons subtracts, is unchecked, as are the density, the permittivity and the bonds.", "properties": {}}, "caveats": ["The potential feels no long-range field, and it sets where the ions near the interface end up, and so the interface's dipole. Melting eight pairs again in r²SCAN moved their mean barriers by up to 0.7 eV, and the standard errors leave that out.", "A stack has a gap if r²SCAN gives it over 0.3 eV at its one k-point. The others are averaged in, and the mean is unsound if they are the majority.", "By our own rule, a cell is partly crystallised if its cations' strongest Bragg peak is over half a perfect crystal's. Glassy ones have 0.15 to 0.4 of it, and some lie between.", "The hybrid's gaps of these glasses can miss those of real films by about 2 eV either way. Silica's is 9.9 eV against a measured 8.9 (Afanas'ev and Stesmans, 2000)."], "this_stack": {"electron_barrier_ev": 1.604, "hole_barrier_ev": 2.452, "r2scan_gap_at_one_k_point_ev": 0.981}, "mean_of_all_stacks": {"electron_barrier_ev": 1.481, "hole_barrier_ev": 2.576, "percent_with_a_gap": 100.0}, "partly_crystallised": false, "strongest_bragg_peak_of_the_cations": 0.217, "mean_atom_of_the_channel_faces": {"bonds_to_insulator_anions": 2.062, "bonds_to_insulator_cations": 0.0, "bonds_along_the_face": 0.0, "share_with_under_four_bonds": 0.0}, "largest_force_left_ev_angstrom": 0.254, "quench_ps": 14.1, "structure_from_learned_potential": {"lattice_angstrom": [[10.99, 0.0, 0.0], [0.0, 10.99, 0.0], [0.0, 0.0, 36.324]], "sites_fractional": [["Si", 0.9816, 0.9886, 0.3735], ["Si", 0.2816, 0.2779, 0.3833], ["Si", 0.0175, 0.5326, 0.3817], ["Si", 0.2398, 0.7231, 0.3824], ["Si", 0.5295, 0.0228, 0.3813], ["Si", 0.7397, 0.2247, 0.3805], ["Si", 0.4821, 0.4878, 0.3797], ["Si", 0.7868, 0.765, 0.3788], ["Ge", 0.1222, 0.3727, 0.3464], ["Si", 0.3856, 0.133, 0.3436], ["Ge", 0.1326, 0.8703, 0.3426], ["Si", 0.3764, 0.6245, 0.3414], ["Ge", 0.6259, 0.3715, 0.3442], ["Si", 0.8734, 0.1281, 0.3383], ["Ge", 0.6255, 0.8686, 0.3443], ["Si", 0.8857, 0.6289, 0.3395], ["Si", 0.0019, 0.2527, 0.3035], ["Ge", 0.2562, 0.005, 0.3045], ["Si", 0.0053, 0.7533, 0.3019], ["Ge", 0.2475, 0.4989, 0.3038], ["Si", 0.5029, 0.2529, 0.303], ["Ge", 0.7474, 0.997, 0.3024], ["Si", 0.4999, 0.7493, 0.3039], ["Ge", 0.7512, 0.5001, 0.3042], ["Si", 0.1236, 0.1264, 0.2647], ["Si", 0.3764, 0.3736, 0.2647], ["Si", 0.1236, 0.6264, 0.2647], ["Si", 0.3764, 0.8736, 0.2647], ["Si", 0.6236, 0.1264, 0.2647], ["Si", 0.8764, 0.3736, 0.2647], ["Si", 0.6236, 0.6264, 0.2647], ["Si", 0.8764, 0.8736, 0.2647], ["Si", 0.9986, 0.0014, 0.2278], ["Si", 0.2514, 0.2486, 0.2278], ["Si", 0.9986, 0.5014, 0.2278], ["Si", 0.2514, 0.7486, 0.2278], ["Si", 0.4986, 0.0014, 0.2278], ["Si", 0.7514, 0.2486, 0.2278], ["Si", 0.4986, 0.5014, 0.2278], ["Si", 0.7514, 0.7486, 0.2278], ["Ge", 0.1236, 0.3736, 0.1899], ["Si", 0.3764, 0.1264, 0.1899], ["Ge", 0.1236, 0.8736, 0.1899], ["Si", 0.3764, 0.6264, 0.1899], ["Ge", 0.6236, 0.3736, 0.1899], ["Si", 0.8764, 0.1264, 0.1899], ["Ge", 0.6236, 0.8736, 0.1899], ["Si", 0.8764, 0.6264, 0.1899], ["Si", 0.9986, 0.2486, 0.1513], ["Ge", 0.2514, 0.0014, 0.1513], ["Si", 0.9986, 0.7486, 0.1513], ["Ge", 0.2514, 0.5014, 0.1513], ["Si", 0.4986, 0.2486, 0.1513], ["Ge", 0.7514, 0.0014, 0.1513], ["Si", 0.4986, 0.7486, 0.1513], ["Ge", 0.7514, 0.5014, 0.1513], ["Si", 0.1236, 0.1264, 0.1135], ["Si", 0.3764, 0.3736, 0.1135], ["Si", 0.1236, 0.6264, 0.1135], ["Si", 0.3764, 0.8736, 0.1135], ["Si", 0.6236, 0.1264, 0.1135], ["Si", 0.8764, 0.3736, 0.1135], ["Si", 0.6236, 0.6264, 0.1135], ["Si", 0.8764, 0.8736, 0.1135], ["Si", 0.9944, 0.0022, 0.0774], ["Si", 0.2602, 0.2442, 0.0764], ["Si", 0.9988, 0.502, 0.0758], ["Si", 0.2514, 0.7472, 0.0758], ["Si", 0.4967, 0.0071, 0.0738], ["Si", 0.7443, 0.2563, 0.0761], ["Si", 0.4996, 0.4989, 0.0751], ["Si", 0.7517, 0.7481, 0.077], ["Ge", 0.1303, 0.3689, 0.0416], ["Si", 0.3839, 0.1385, 0.032], ["Ge", 0.1135, 0.8684, 0.0412], ["Si", 0.3746, 0.6254, 0.0363], ["Ge", 0.6021, 0.3559, 0.0351], ["Si", 0.8662, 0.125, 0.04], ["Ge", 0.618, 0.8673, 0.0394], ["Si", 0.873, 0.6261, 0.038], ["Si", 0.014, 0.2308, 0.0075], ["Ge", 0.2261, 0.0115, 0.0043], ["Si", 0.978, 0.7653, 0.0004], ["Ge", 0.2603, 0.4786, 0.9976], ["Si", 0.4272, 0.2477, 0.9733], ["Ge", 0.7611, 0.9738, 0.9996], ["Si", 0.5158, 0.7324, 0.9991], ["Ge", 0.7233, 0.5165, 0.0015], ["Sr", 0.9112, 0.7899, 0.6697], ["Al", 0.9583, 0.9742, 0.7422], ["O", 0.6467, 0.0266, 0.8786], ["O", 0.2458, 0.9393, 0.9617], ["Al", 0.8922, 0.6411, 0.4502], ["O", 0.5877, 0.6152, 0.874], ["Sr", 0.1447, 0.2725, 0.936], ["O", 0.3056, 0.9402, 0.5658], ["O", 0.8814, 0.0797, 0.7708], ["Sr", 0.8589, 0.0175, 0.5522], ["O", 0.9697, 0.3158, 0.9735], ["Sr", 0.8596, 0.9443, 0.4529], ["O", 0.5803, 0.5329, 0.5704], ["O", 0.3312, 0.0996, 0.7108], ["O", 0.9791, 0.7634, 0.4646], ["O", 0.4147, 0.8549, 0.5], ["Al", 0.5178, 0.4919, 0.5254], ["O", 0.7428, 0.1394, 0.5928], ["O", 0.8867, 0.1249, 0.9119], ["Sr", 0.7458, 0.9521, 0.819], ["O", 0.5574, 0.2448, 0.9541], ["Sr", 0.4507, 0.9363, 0.6796], ["O", 0.0391, 0.7153, 0.9634], ["O", 0.543, 0.5609, 0.7691], ["Sr", 0.0418, 0.9631, 0.9323], ["Al", 0.0924, 0.1116, 0.5125], ["Sr", 0.5231, 0.7547, 0.4448], ["Sr", 0.1122, 0.8514, 0.591], ["O", 0.995, 0.3185, 0.7813], ["Sr", 0.8974, 0.4359, 0.7234], ["O", 0.5412, 0.626, 0.5007], ["O", 0.709, 0.0023, 0.9531], ["Sr", 0.385, 0.6029, 0.7051], ["Sr", 0.0809, 0.0587, 0.8171], ["O", 0.4697, 0.0745, 0.5169], ["Sr", 0.3749, 0.4325, 0.7965], ["O", 0.2452, 0.5884, 0.8172], ["Sr", 0.5618, 0.43, 0.9077], ["O", 0.1561, 0.2597, 0.5094], ["Sr", 0.7245, 0.6931, 0.5305], ["O", 0.9285, 0.591, 0.781], ["Sr", 0.2936, 0.2279, 0.8641], ["O", 0.8003, 0.2765, 0.4176], ["O", 0.0296, 0.3358, 0.8829], ["O", 0.5697, 0.3589, 0.5027], ["O", 0.1108, 0.9737, 0.7557], ["Sr", 0.57, 0.3825, 0.7295], ["Sr", 0.3597, 0.2809, 0.4837], ["O", 0.9093, 0.6301, 0.8765], ["O", 0.8913, 0.8281, 0.7451], ["Sr", 0.2581, 0.7275, 0.9404], ["Sr", 0.2989, 0.2667, 0.6693], ["Al", 0.5573, 0.9294, 0.5153], ["O", 0.1846, 0.6853, 0.5468], ["Sr", 0.6014, 0.7713, 0.7462], ["Sr", 0.9729, 0.1784, 0.6529], ["O", 0.107, 0.808, 0.8863], ["Sr", 0.0075, 0.2541, 0.4413], ["Sr", 0.7142, 0.7034, 0.9172], ["Al", 0.7725, 0.0094, 0.907], ["O", 0.3636, 0.4522, 0.5337], ["Sr", 0.174, 0.9483, 0.6906], ["O", 0.1793, 0.0477, 0.881], ["Sr", 0.151, 0.4635, 0.5446], ["O", 0.5931, 0.8688, 0.5588], ["O", 0.1941, 0.4995, 0.953], ["O", 0.8547, 0.8772, 0.8932], ["O", 0.3595, 0.8397, 0.8906], ["Al", 0.9599, 0.7781, 0.8678], ["O", 0.7282, 0.7459, 0.8006], ["O", 0.2604, 0.8918, 0.8218], ["O", 0.134, 0.6215, 0.3903], ["Sr", 0.2507, 0.0004, 0.4234], ["O", 0.2851, 0.773, 0.4219], ["O", 0.4685, 0.9694, 0.4177], ["Sr", 0.4623, 0.9882, 0.9297], ["O", 0.1685, 0.0953, 0.643], ["O", 0.1022, 0.1241, 0.9877], ["O", 0.5036, 0.4567, 0.6654], ["O", 0.0681, 0.3408, 0.6887], ["O", 0.029, 0.0476, 0.4117], ["O", 0.2118, 0.0142, 0.492], ["O", 0.9613, 0.8249, 0.8206], ["Sr", 0.1741, 0.7588, 0.7777], ["O", 0.9443, 0.0121, 0.6957], ["Sr", 0.9752, 0.5195, 0.9315], ["O", 0.4447, 0.2408, 0.6057], ["O", 0.8221, 0.5658, 0.486], ["Sr", 0.6868, 0.4403, 0.4526], ["O", 0.0663, 0.0589, 0.5574], ["O", 0.3344, 0.4034, 0.7311], ["O", 0.6173, 0.0524, 0.6696], ["O", 0.6403, 0.118, 0.3924], ["O", 0.7253, 0.2984, 0.7836], ["O", 0.36, 0.8072, 0.7341], ["O", 0.1867, 0.3962, 0.6058], ["Al", 0.8936, 0.249, 0.8787], ["Sr", 0.2435, 0.157, 0.5864], ["Sr", 0.6686, 0.5827, 0.6433], ["O", 0.5887, 0.758, 0.6731], ["O", 0.5387, 0.5511, 0.4153], ["Sr", 0.584, 0.217, 0.5542], ["O", 0.6225, 0.6388, 0.9851], ["O", 0.7672, 0.4903, 0.9544], ["O", 0.3387, 0.1861, 0.9427], ["O", 0.8749, 0.1715, 0.8367], ["Sr", 0.7042, 0.5398, 0.8194], ["O", 0.8857, 0.8748, 0.9855], ["Sr", 0.1711, 0.2549, 0.7445], ["Al", 0.8686, 0.2303, 0.7908], ["O", 0.8702, 0.5757, 0.6692], ["O", 0.1271, 0.7493, 0.6561], ["O", 0.3824, 0.3835, 0.3943], ["Sr", 0.7659, 0.2563, 0.9555], ["Sr", 0.0462, 0.4884, 0.8269], ["Sr", 0.4014, 0.4468, 0.6035], ["O", 0.7562, 0.328, 0.8871], ["Sr", 0.1781, 0.7625, 0.4854], ["Sr", 0.7127, 0.1011, 0.7255], ["Sr", 0.634, 0.245, 0.6428], ["Sr", 0.4253, 0.7144, 0.8398], ["Sr", 0.0733, 0.523, 0.6489], ["O", 0.3892, 0.3892, 0.9815], ["O", 0.7712, 0.7099, 0.4206], ["O", 0.2379, 0.2269, 0.4233], ["Sr", 0.4044, 0.7293, 0.5552], ["O", 0.6837, 0.8955, 0.4893], ["O", 0.4711, 0.3428, 0.8545], ["O", 0.2639, 0.198, 0.8032], ["O", 0.4675, 0.7934, 0.9622], ["O", 0.5907, 0.9851, 0.7729], ["Sr", 0.6797, 0.9315, 0.6178], ["O", 0.7448, 0.2989, 0.6976], ["O", 0.8767, 0.8856, 0.3859], ["O", 0.8793, 0.8581, 0.6024], ["Al", 0.2307, 0.8995, 0.869], ["Sr", 0.6325, 0.2143, 0.8406], ["Al", 0.3364, 0.9797, 0.5208], ["O", 0.9546, 0.5161, 0.4222], ["Sr", 0.3682, 0.0144, 0.7714], ["Al", 0.8796, 0.7394, 0.7855], ["O", 0.9524, 0.1024, 0.4896]]}, "structure_after_r2scan": {"lattice_angstrom": [[10.99, 0.0, 0.0], [0.0, 10.99, 0.0], [0.0, 0.0, 36.324]], "sites_fractional": [["Si", 0.9795, 0.9883, 0.3728], ["Si", 0.2776, 0.2788, 0.3817], ["Si", 0.0095, 0.5393, 0.3818], ["Si", 0.2344, 0.7243, 0.3805], ["Si", 0.5261, 0.0241, 0.3797], ["Si", 0.7374, 0.2244, 0.379], ["Si", 0.4792, 0.4882, 0.379], ["Si", 0.7781, 0.7721, 0.3763], ["Ge", 0.115, 0.3748, 0.3471], ["Si", 0.3827, 0.1351, 0.3427], ["Ge", 0.1291, 0.8709, 0.3418], ["Si", 0.3745, 0.6256, 0.3411], ["Ge", 0.6241, 0.3727, 0.3439], ["Si", 0.8731, 0.1285, 0.3376], ["Ge", 0.6198, 0.8716, 0.3424], ["Si", 0.8807, 0.6326, 0.339], ["Si", 0.0012, 0.2529, 0.303], ["Ge", 0.2556, 0.0047, 0.304], ["Si", 0.0037, 0.7526, 0.3013], ["Ge", 0.2455, 0.4984, 0.304], ["Si", 0.5027, 0.2531, 0.3025], ["Ge", 0.7473, 0.9974, 0.3017], ["Si", 0.4975, 0.7482, 0.3029], ["Ge", 0.7507, 0.5, 0.3037], ["Si", 0.1236, 0.1264, 0.2647], ["Si", 0.3764, 0.3736, 0.2647], ["Si", 0.1236, 0.6264, 0.2647], ["Si", 0.3764, 0.8736, 0.2647], ["Si", 0.6236, 0.1264, 0.2647], ["Si", 0.8764, 0.3736, 0.2647], ["Si", 0.6236, 0.6264, 0.2647], ["Si", 0.8764, 0.8736, 0.2647], ["Si", 0.9986, 0.0014, 0.2278], ["Si", 0.2514, 0.2486, 0.2278], ["Si", 0.9986, 0.5014, 0.2278], ["Si", 0.2514, 0.7486, 0.2278], ["Si", 0.4986, 0.0014, 0.2278], ["Si", 0.7514, 0.2486, 0.2278], ["Si", 0.4986, 0.5014, 0.2278], ["Si", 0.7514, 0.7486, 0.2278], ["Ge", 0.1236, 0.3736, 0.1899], ["Si", 0.3764, 0.1264, 0.1899], ["Ge", 0.1236, 0.8736, 0.1899], ["Si", 0.3764, 0.6264, 0.1899], ["Ge", 0.6236, 0.3736, 0.1899], ["Si", 0.8764, 0.1264, 0.1899], ["Ge", 0.6236, 0.8736, 0.1899], ["Si", 0.8764, 0.6264, 0.1899], ["Si", 0.9986, 0.2486, 0.1513], ["Ge", 0.2514, 0.0014, 0.1513], ["Si", 0.9986, 0.7486, 0.1513], ["Ge", 0.2514, 0.5014, 0.1513], ["Si", 0.4986, 0.2486, 0.1513], ["Ge", 0.7514, 0.0014, 0.1513], ["Si", 0.4986, 0.7486, 0.1513], ["Ge", 0.7514, 0.5014, 0.1513], ["Si", 0.1236, 0.1264, 0.1135], ["Si", 0.3764, 0.3736, 0.1135], ["Si", 0.1236, 0.6264, 0.1135], ["Si", 0.3764, 0.8736, 0.1135], ["Si", 0.6236, 0.1264, 0.1135], ["Si", 0.8764, 0.3736, 0.1135], ["Si", 0.6236, 0.6264, 0.1135], ["Si", 0.8764, 0.8736, 0.1135], ["Si", 0.9941, 0.001, 0.0772], ["Si", 0.259, 0.2444, 0.0764], ["Si", 0.9992, 0.5013, 0.076], ["Si", 0.2493, 0.7476, 0.076], ["Si", 0.4967, 0.0064, 0.0742], ["Si", 0.7447, 0.2549, 0.076], ["Si", 0.5016, 0.4969, 0.0753], ["Si", 0.7513, 0.7472, 0.077], ["Ge", 0.1248, 0.3642, 0.0414], ["Si", 0.3806, 0.134, 0.0325], ["Ge", 0.1103, 0.8656, 0.0407], ["Si", 0.3722, 0.6222, 0.0373], ["Ge", 0.5993, 0.3498, 0.0354], ["Si", 0.8638, 0.1218, 0.0393], ["Ge", 0.6157, 0.8663, 0.0397], ["Si", 0.8712, 0.6216, 0.0381], ["Si", 0.0107, 0.2257, 0.0058], ["Ge", 0.223, 0.008, 0.004], ["Si", 0.9737, 0.7619, 0.0009], ["Ge", 0.2593, 0.4746, 0.9991], ["Si", 0.4218, 0.2314, 0.9736], ["Ge", 0.7571, 0.9693, 0.9991], ["Si", 0.5136, 0.7277, 0.0005], ["Ge", 0.7218, 0.5075, 0.0027], ["Sr", 0.8696, 0.7862, 0.6614], ["Al", 0.9451, 0.9463, 0.7403], ["O", 0.6443, 0.002, 0.8767], ["O", 0.2471, 0.9321, 0.962], ["Al", 0.8678, 0.6539, 0.4489], ["O", 0.5759, 0.5954, 0.8787], ["Sr", 0.1588, 0.2895, 0.9396], ["O", 0.2714, 0.9382, 0.5636], ["O", 0.8828, 0.061, 0.7693], ["Sr", 0.827, 0.022, 0.5478], ["O", 0.9668, 0.3105, 0.9716], ["Sr", 0.8322, 0.9585, 0.4503], ["O", 0.5619, 0.5262, 0.572], ["O", 0.307, 0.0582, 0.7129], ["O", 0.953, 0.7781, 0.4622], ["O", 0.3904, 0.8624, 0.497], ["Al", 0.5019, 0.4942, 0.5263], ["O", 0.7093, 0.1358, 0.5898], ["O", 0.8793, 0.1075, 0.9105], ["Sr", 0.7269, 0.9322, 0.8124], ["O", 0.5548, 0.2321, 0.9557], ["Sr", 0.4616, 0.9101, 0.6956], ["O", 0.0335, 0.7127, 0.9635], ["O", 0.5403, 0.5227, 0.7637], ["Sr", 0.0409, 0.9532, 0.9314], ["Al", 0.0678, 0.1138, 0.5107], ["Sr", 0.5086, 0.7509, 0.4451], ["Sr", 0.0748, 0.8417, 0.5823], ["O", 0.9729, 0.3128, 0.7792], ["Sr", 0.898, 0.4404, 0.7241], ["O", 0.5174, 0.6329, 0.5034], ["O", 0.7019, 0.9907, 0.9525], ["Sr", 0.3826, 0.547, 0.7146], ["Sr", 0.0657, 0.019, 0.8156], ["O", 0.4385, 0.0802, 0.5163], ["Sr", 0.3869, 0.3888, 0.798], ["O", 0.2511, 0.5464, 0.8142], ["Sr", 0.5392, 0.4122, 0.9117], ["O", 0.1359, 0.2604, 0.5056], ["Sr", 0.7065, 0.7075, 0.5337], ["O", 0.9627, 0.5976, 0.7779], ["Sr", 0.2657, 0.2038, 0.8639], ["O", 0.7975, 0.2761, 0.4161], ["O", 0.04, 0.3116, 0.8829], ["O", 0.5535, 0.3637, 0.5022], ["O", 0.0958, 0.9259, 0.7528], ["Sr", 0.5848, 0.3418, 0.7307], ["Sr", 0.3456, 0.2839, 0.4833], ["O", 0.902, 0.6064, 0.8717], ["O", 0.8514, 0.8179, 0.7475], ["Sr", 0.2546, 0.7202, 0.943], ["Sr", 0.3233, 0.2251, 0.6722], ["Al", 0.5295, 0.9358, 0.515], ["O", 0.1568, 0.6834, 0.5396], ["Sr", 0.6166, 0.7265, 0.745], ["Sr", 0.9619, 0.1965, 0.6604], ["O", 0.0972, 0.7806, 0.8865], ["Sr", 0.0051, 0.252, 0.4398], ["Sr", 0.6811, 0.7049, 0.9239], ["Al", 0.7683, 0.9896, 0.9064], ["O", 0.3479, 0.4499, 0.5347], ["Sr", 0.1526, 0.9322, 0.6839], ["O", 0.1718, 0.0161, 0.8781], ["Sr", 0.131, 0.4627, 0.5406], ["O", 0.5525, 0.8687, 0.5582], ["O", 0.1893, 0.5061, 0.9556], ["O", 0.848, 0.8522, 0.8972], ["O", 0.3527, 0.8151, 0.89], ["Al", 0.9474, 0.7597, 0.8687], ["O", 0.7259, 0.7111, 0.8033], ["O", 0.2506, 0.8523, 0.8208], ["O", 0.1304, 0.6221, 0.3905], ["Sr", 0.2504, 0.0019, 0.4238], ["O", 0.2807, 0.7754, 0.4198], ["O", 0.468, 0.9677, 0.4162], ["Sr", 0.4516, 0.9753, 0.9274], ["O", 0.1515, 0.1083, 0.6463], ["O", 0.1021, 0.1219, 0.9862], ["O", 0.5016, 0.4425, 0.666], ["O", 0.0697, 0.359, 0.6927], ["O", 0.0271, 0.0466, 0.4109], ["O", 0.1835, 0.0135, 0.4901], ["O", 0.9425, 0.8194, 0.8228], ["Sr", 0.1713, 0.7208, 0.7741], ["O", 0.9255, 0.9924, 0.6943], ["Sr", 0.9649, 0.5188, 0.9316], ["O", 0.4207, 0.2381, 0.6068], ["O", 0.7954, 0.5812, 0.4846], ["Sr", 0.6798, 0.4341, 0.453], ["O", 0.0374, 0.0629, 0.5554], ["O", 0.3517, 0.3413, 0.7339], ["O", 0.5786, 0.0689, 0.6697], ["O", 0.6399, 0.1159, 0.3911], ["O", 0.7053, 0.2489, 0.783], ["O", 0.3554, 0.7566, 0.7355], ["O", 0.1597, 0.4003, 0.6016], ["Al", 0.8996, 0.2314, 0.8781], ["Sr", 0.2109, 0.1593, 0.5875], ["Sr", 0.6523, 0.5787, 0.6398], ["O", 0.6169, 0.7667, 0.6708], ["O", 0.5334, 0.5479, 0.4156], ["Sr", 0.5518, 0.2217, 0.5542], ["O", 0.6179, 0.6293, 0.9886], ["O", 0.7584, 0.4837, 0.9547], ["O", 0.3369, 0.1691, 0.9417], ["O", 0.8753, 0.1562, 0.8359], ["Sr", 0.7229, 0.5249, 0.8358], ["O", 0.8815, 0.8708, 0.9858], ["Sr", 0.1617, 0.2344, 0.7444], ["Al", 0.8595, 0.2082, 0.7894], ["O", 0.8529, 0.566, 0.6663], ["O", 0.0856, 0.7541, 0.6455], ["O", 0.3771, 0.3852, 0.3922], ["Sr", 0.7651, 0.248, 0.9538], ["Sr", 0.0484, 0.4664, 0.8253], ["Sr", 0.3762, 0.4421, 0.6046], ["O", 0.765, 0.3215, 0.8856], ["Sr", 0.153, 0.7662, 0.4797], ["Sr", 0.7157, 0.0726, 0.7205], ["Sr", 0.6273, 0.2501, 0.6413], ["Sr", 0.4138, 0.6833, 0.8392], ["Sr", 0.0592, 0.528, 0.6466], ["O", 0.3724, 0.3744, 0.9767], ["O", 0.7513, 0.7213, 0.418], ["O", 0.2358, 0.2271, 0.4218], ["Sr", 0.3748, 0.7276, 0.5514], ["O", 0.6676, 0.9144, 0.493], ["O", 0.4583, 0.3121, 0.8591], ["O", 0.2465, 0.1665, 0.8028], ["O", 0.4751, 0.7822, 0.9611], ["O", 0.5755, 0.9442, 0.7618], ["Sr", 0.6371, 0.9355, 0.6155], ["O", 0.7666, 0.2742, 0.6948], ["O", 0.8702, 0.8897, 0.3841], ["O", 0.83, 0.8402, 0.5915], ["Al", 0.2216, 0.8676, 0.8679], ["Sr", 0.6337, 0.1986, 0.8456], ["Al", 0.3068, 0.9813, 0.5194], ["O", 0.9407, 0.5303, 0.4218], ["Sr", 0.3493, 0.9833, 0.7731], ["Al", 0.8769, 0.7256, 0.7871], ["O", 0.9293, 0.1103, 0.487]]}, "definitions": "The barrier for holes is the channel's valence edge less the insulator's, and that for electrons is the insulator's conduction edge less the channel's. By our own rule, the glass's valence edge passes over one filled level for every 20 anions, which in oxides usually puts it 0.2 to 0.7 eV under the highest, and with nitrogen can put it further. Its conduction edge passes over up to as many empty levels that are spread over fewer than ten atoms.", "run_times": ["r²SCAN and HSE06 on the channel's crystal in our DFT code (8 atoms): 120 s on 16 vCPUs (Intel Xeon).", "melt, quench and vibrations of the glass with PET-MAD, 6 runs (105 atoms): 1,555 to 2,218 s each on 4 vCPUs (AMD EPYC).", "r²SCAN relaxation of the glass in our DFT code, 6 runs (105 atoms): 125 to 516 s each on 16 vCPUs (AMD EPYC, Intel Xeon).", "levels of the glass in our DFT code, once with HSE06 and twice with dielectric-dependent PBE0, 6 runs (105 atoms): 268 to 539 s each on 16 vCPUs (AMD EPYC, Intel Xeon).", "melt and quench of the insulator on the channel with PET-MAD, 10 runs (230 atoms): 908 to 1,190 s each on 16 vCPUs (AMD EPYC, Intel Xeon).", "r²SCAN relaxation of the stack in our DFT code, 10 runs (230 atoms): 244 to 304 s each on 16 vCPUs (AMD EPYC, Intel Xeon)."]}